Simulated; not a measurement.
{"formula": "CeRhIn5", "space_group": "P4/mmm", "property": "relaxed structure and ground state", "method": {"name": "vdW-DF2", "program": "VASP 6.6.1", "in_general": "The crystal is relaxed with density functional theory in VASP, a plane-wave PAW code, using vdW-DF2, a nonlocal van der Waals functional, with spin. DFT starts from a learned potential's guess (PET-MAD or PET-OMat) where that lies near the starting structure, and from the starting structure too where the guess goes far. A few collinear magnetic orders are tried wherever a moment survives, and the relaxation keeps the starting symmetry unless such an order lowers it. All this is at 0 K, for perfectly ordered crystals, without zero-point energy, spin–orbit coupling or a Hubbard U. VASP gives the energies, forces and stresses, and our own optimiser moves the atoms and the cell, with the stress corrected for the finite cutoff.", "caveats": ["A partly filled f shell can have several states, which VASP didn't search, so this one may not be the lowest. We haven't tested this functional against measurements on such crystals."]}, "notes": ["Ce's 4f electrons are in the valence. Functionals often place such levels poorly, and we haven't tested vdW-DF2 on them.", "A partly filled f shell can have several states, which VASP didn't search, so this one may not be the lowest. We haven't tested this functional against measurements on such crystals."], "values": {"volume_Å3_per_atom": 27.05, "density_g_per_cm3": 7.17, "formation_energy_eV_per_atom": -0.356, "band_gap_eV": 0.0, "magnetic_order": "ferromagnetic", "net_spin_moment_μB_per_formula_unit": 1.14, "largest_atomic_spin_moment_μB": 1.03}, "structure": {"cell": {"a": 4.906, "c": 7.867}, "sites": [["Ce", "1a", 0, 0, 0], ["Rh", "1b", 0, 0, 0.5], ["In", "1c", 0.5, 0.5, 0], ["In", "4i", 0, 0.5, 0.3052]], "relaxed_in": "vdW-DF2", "starting_structure": "a calculated one from the Materials Project", "before_relaxation": {"space_group": "P4/mmm", "cell": {"a": 4.696, "c": 7.536}, "sites": [["Ce", "1a", 0, 0, 0], ["Rh", "1b", 0, 0, 0.5], ["In", "1c", 0.5, 0.5, 0], ["In", "4i", 0, 0.5, 0.3048]]}}, "notes_on_the_results": {"notes": ["Relaxed CeRhIn₅: space group P4/mmm, 7 atoms in the primitive cell, 27.05 Å³ per atom, 7.17 g/cm³", "Neighbours: Ce has 12 In (8 at 3.43 and 4 at 3.47 Å). Rh has 8 In at 2.89 Å [cube]. In1 has 8 In at 3.43 Å and 4 Ce at 3.47 Å [cuboctahedron]. In2 has 2 Rh at 2.89 Å, 7 In (1 at 3.06, 2 at 3.43 and 4 at 3.47 Å) and 2 Ce at 3.43 Å. The shortest Ce–Rh distance is 3.93 Å.", "Formation energy: −0.356 eV per atom, from fcc Ce (space group Fm-3m), fcc Rh (space group Fm-3m) and tetragonal In (space group I4/mmm).", "Magnetism: ferromagnetic, with a net moment of 1.14 μB per formula unit (μ₀M = 0.070 T). The moments within atomic spheres, whose radii are about 0.4 of each atom's shortest bond and so grow with it, are Ce 1.03 μB.", "This is the lowest state found from eight collinear starts. On the structure relaxed from parallel spins, rougher runs with fewer k-points give the states these energies in meV per Ce, by the share of Ce–Ce pairs that are opposed: all at 4.91 Å and all at 7.87 Å, −2.7; parallel, 0; 3/4 at 4.91 Å and none at 7.87 Å, +4.0; half at 4.91 Å and none at 7.87 Å, +4.8. With each relaxed and with the full k-points, the best other state lies 35 meV per Ce higher. The list leaves out further states, from +27 up.", "Band gap (vdW-DF2): none, so it is a metal. The density of states at the Fermi level, averaged over about 0.1 eV, is 0.85 per eV per atom. Its spin polarisation is 47%, in favour of the majority spin."]}, "run_times": {"this_calculation": ["VASP, vdW-DF2 single point, 11 runs: from 78 s (7 atoms, 36 k-points, spin-polarised, light settings) to 1.9 h (14 atoms, 64 k-points, spin-polarised, light settings) on 16 vCPUs, summing to 4.0 h.", "VASP, vdW-DF2 single point (28 atoms, 32 k-points, spin-polarised, light settings): 4.4 h on 32 vCPUs (AMD EPYC).", "The learned potential PET-OMat, finite-difference Hessian to precondition DFT's relaxation, 2 runs: 10 s (14 atoms) and 11 s (7 atoms) on 4 vCPUs (AMD EPYC).", "VASP, vdW-DF2 relaxation, 2 runs (128 k-points, spin-polarised): 6.9 min (7 atoms, 4 steps) and 29 min (14 atoms, 3 steps) on 16 vCPUs (AMD EPYC).", "VASP, vdW-DF2 single point, with its SCF unconverged (14 atoms, 147 k-points, spin-polarised): 3.5 h on 16 vCPUs (AMD EPYC).", "VASP, check of an input that wasn't run, unfinished: 2 s on 16 vCPUs (AMD EPYC).", "VASP, vdW-DF2 single point with band energies (7 atoms, 256 k-points, bands at 72 k-points, spin-polarised): 15 min on 16 vCPUs (AMD EPYC).", "Together these used 272 vCPU-hours."]}}